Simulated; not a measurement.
{"subject": "A step of wet etching: the Si–C bond of Si(OH)₃–CH₃, attacked in water by H₃O⁺ (hydrolysis), with 3 further water molecules", "context": "The cluster is a free molecule that stands for one site of a low-k organosilicate, with no lattice to hold it. The etchant is met in acid baths. Clusters and etchants are crossed systematically, so this needn't be a workable etch, and one step's rate isn't a film's etch rate.", "cluster_smiles": "O[Si:1](O)(O)[CH3:2]", "etchant_smiles": "[OH3+:3]", "numbered_atoms": "1 is the centre, 2 leaves it, and 3 or an atom like it attacks. Protons on N, O, S and halogens are free to move, so the names are of the starting forms.", "total_charge": 1, "method": {"search": "A learned potential (OrbMol-v2), with a correction for the solvent that we fitted to DFT, searched at random for the complexes, intermediates and saddles, with protons passing directly or by way of the other molecules. It kept only paths on which the named etchant breaks the named bond, though a water may bind the centre too, and which leave the cluster's other bonds whole. So an attack by another of the molecules, on another bond or on a capping group may be faster. Most of that search ran on a quicker network that we taught to copy the potential, which then refined the lowest. All structures are closed shells, so no path by way of radicals, or of the solid's own electrons and holes, was searched.", "structures_and_vibrations": "B3LYP-D4 in PySCF, in a C-PCM continuum of water with SMD's radii (but at least 2 Å for metals), then converged the lowest candidates, followed each saddle downhill to both its ends by relaxations in short steps, and gave the vibrations, by differences of its forces. Its basis is def2-SVP on H to F, and def2-TZVP on heavier atoms without the main groups' f functions, with diffuse functions on N, chalcogens and halogens. Every structure, vibration and energy here is from DFT or beyond. ", "energies": "Final energies are single points by PySCF, in the def2-TZVPD basis with density fitting, in SMD's continuum of water at 25 °C, with SMD18's radii for Br and I and at least 2 Å for each metal. Elements past Kr have def2's scalar-relativistic core potentials, and there is no other relativity, no spin–orbit coupling and no counterpoise correction. The second continuum is C-PCM, with 1.2 times the van der Waals radii (1.32 Å for H, and at least 2.4 Å for metals) and no surface tensions. The values in a vacuum are on the same structures. There most ions with two or more negative charges don't bind their last electrons, which only the basis holds in. CCSD(T) is a composite estimate of its basis limit in a vacuum, with ωB97M-V's solvation energy added: Hartree–Fock in quadruple zeta, MP2's correlation extrapolated from triple and quadruple zeta (both by PySCF), and Psi4's DLPNO-CCSD(T) less its local MP2 in triple zeta, with its normal cut-offs, but for a tight one on pairs and looser ones on triples. The bases are jun-cc-pV(n+d)Z for H, B to F and Al to Cl, cc-pwCVnZ for the d block, and aug-cc-pwCVnZ less its highest diffuse shell for the heavier p block, with core potentials from Cu on. The d block's outer cores and the heavier p block's d shells are correlated, and other cores are frozen. On 14 small reactions of ours, the local approximation was 0.014 eV (0.6% of their mean size) from canonical CCSD(T) on average, and at most 0.04 eV (3%), and bound every complex a little too weakly.", "charges_and_bond_orders": "Charges, Wiberg's bond orders (both in intrinsic atomic orbitals) and frontier levels are ωB97M-V's in SMD. Atoms are numbered by their lines in that point's own structure, and angles are in degrees.", "free_energies": "A free energy adds to each method's energy the zero-point and thermal terms of a rigid rotor and harmonic oscillator, with Grimme's free-rotor entropy for soft modes, at 1 mol/L. Each state is the lowest arrangement that was found for it, with no symmetry number or entropy of conformers, so values are for one bond. Changes of conformer and of hydrogen bonds, the moves of protons away from an intermediate's centre or within the reactants' and products' complexes, and a metal's uptake of water are all taken to be fast.", "barriers_and_rates": "The barrier is the largest rise in free energy along the path, from the separate reactants, their complex, or any intermediate that is reached before that rise's top. B3LYP-D4, with estimated thermal terms, judges which minima off the path are so reached. But where such a minimum seemed deep enough to raise the barrier, and its way in lay within about 30 kJ/mol of that top, ωB97M-V at 25 °C settles it for all methods. Every method's barrier is along the path that is lowest by ωB97M-V, which needn't be its own lowest. Rates are Eyring's, with no tunnelling or recrossing. The continuum is that of pure water at 25 °C at every temperature, which is a rough stand-in for a hot or concentrated bath, and its own entropy is counted in the energy. Bringing molecules together costs a gas's entropy here, so a barrier from the separate reactants probably grows too fast with temperature, by roughly 15 kJ/mol in 100 K, and these rates give no reliable activation energy."}, "known_errors": "These calculations missed their check against measurements, in every method. On 31 measured rates of molecules in water, ωB97M-V's barriers are 13 kJ/mol (17%) off on average, which is over a hundredfold in rate. It orders 49 of 53 clearly different pairs of molecules' rates rightly, but its differences are about as far off as the measured ones are large. Against 19 etch rates of Si, Ge and their compounds, each taken as one site's barrier, it's 27 kJ/mol (30%) off, and orders only 16 of 21 clear pairs rightly, so it doesn't predict selectivities. Its 22 activation energies are 30 kJ/mol (51%) too low on average. No molecule tested an oxidation, fluoride's attack on Si, or any bond of Si or Ge but Si–O, and nothing tested HfO₂, ZrO₂, a low-k film or any III–V compound but AlN. H₃O⁺ has to stay beside the bond, and one of its own few waters attacks, so its barrier is probably higher than in a bath. Water's own path also runs in such a bath, so a barrier above water's doesn't mean that this etchant slows the step. In our own tests, three new searches in place of the one, with an earlier and less thorough way of following them up, moved 102 barriers by 4 kJ/mol (6%) on average, 13 of them by over 10, and by at most 26. Converging and vibrating the structures again in a triple-zeta basis on every atom moved 21 smaller cases' barriers by 1.2 kJ/mol (1.4%) on average, and by at most 4. The forces leave out the grid's response. Adding it, on a finer grid, moved 34 structures' free energies by 0.3 kJ/mol on average (0.4% of a typical barrier), and by at most 3.", "separate_reactants": {"about": "The zero of every level is the cluster alone at 1 mol/L, and the etchant together with its waters at 1 mol/L, each in the continuum.", "cluster": {"centre": "Si2", "centre's_charge": 1.86, "centre's_neighbours": [{"atoms": "Si2–C1", "group": "CH₃, which leaves", "length_ang": 1.842, "bond_order": 0.79, "charge": -0.95}, {"atoms": "Si2–O3", "group": "OH", "length_ang": 1.65, "bond_order": 0.74, "charge": -0.92, "hydrogen_bonds_accepted": 0, "angle_from_the_leaving_atom": 114}, {"atoms": "Si2–O4", "group": "OH", "length_ang": 1.65, "bond_order": 0.74, "charge": -0.92, "hydrogen_bonds_accepted": 0, "angle_from_the_leaving_atom": 114}, {"atoms": "Si2–O5", "group": "OH", "length_ang": 1.651, "bond_order": 0.75, "charge": -0.92, "hydrogen_bonds_accepted": 0, "angle_from_the_leaving_atom": 106}], "highest_filled_eV": -11.13, "lowest_empty_eV": 0.699}, "etchant_with_its_waters": {"molecules": "H₃O⁺ + 3 H₂O", "highest_filled_eV": -12.24, "imaginary_modes_counted_as_real_per_cm": ["30i"]}}, "mechanism": "dissociative: the bond breaks before the new group binds", "lowest_path_found": [{"point": "the reactants' complex", "molecules": "SiCH₆O₃ + H₃O⁺ + 3 H₂O", "free_energy_at_25_C_kJ_per_mol": {"ωB97M-V": 27.6, "PBE0-D3(BJ)": 19.1, "r²SCAN-D4": 19.4, "LC-ωPBE-D3(BJ)": 28.1, "CCSD(T)": 29.1, "ωB97M-V in C-PCM": 20.9}, "energy_without_thermal_terms_by_ωB97M-V_kJ_per_mol": -39.4, "centre": "Si2", "centre's_charge": 1.87, "centre's_neighbours": [{"atoms": "Si2–C5", "group": "CH₃, which leaves", "length_ang": 1.838, "bond_order": 0.81, "charge": -0.95}, {"atoms": "Si2–O1", "group": "OH", "length_ang": 1.651, "bond_order": 0.72, "charge": -0.88, "hydrogen_bonds_accepted": 1, "angle_from_the_leaving_atom": 113}, {"atoms": "Si2–O3", "group": "OH", "length_ang": 1.651, "bond_order": 0.73, "charge": -0.88, "hydrogen_bonds_accepted": 1, "angle_from_the_leaving_atom": 113}, {"atoms": "Si2–O4", "group": "OH", "length_ang": 1.651, "bond_order": 0.73, "charge": -0.88, "hydrogen_bonds_accepted": 1, "angle_from_the_leaving_atom": 113}]}, {"point": "saddle 1", "what": "Between the two ends of its descents, Si2–C5 breaks and H19 moves from O7 to C5.", "unstable_mode_per_cm": "615i", "that_mode_mostly_changes": ["O7–H19", "C5–H19"], "free_energy_at_25_C_kJ_per_mol": {"ωB97M-V": 177.1, "PBE0-D3(BJ)": 168.1, "r²SCAN-D4": 159.2, "LC-ωPBE-D3(BJ)": 179.9, "CCSD(T)": 185.5, "ωB97M-V in C-PCM": 173.4}, "energy_without_thermal_terms_by_ωB97M-V_kJ_per_mol": 116.4, "centre": "Si2", "centre's_charge": 1.93, "centre's_neighbours": [{"atoms": "Si2–C5", "group": "CH₄, which leaves", "length_ang": 1.994, "bond_order": 0.44, "charge": -0.92}, {"atoms": "Si2–O1", "group": "OH", "length_ang": 1.608, "bond_order": 0.83, "charge": -0.92, "hydrogen_bonds_accepted": 0, "angle_from_the_leaving_atom": 109}, {"atoms": "Si2–O3", "group": "OH", "length_ang": 1.622, "bond_order": 0.79, "charge": -0.9, "hydrogen_bonds_accepted": 0, "angle_from_the_leaving_atom": 102}, {"atoms": "Si2–O4", "group": "OH", "length_ang": 1.606, "bond_order": 0.83, "charge": -0.92, "hydrogen_bonds_accepted": 0, "angle_from_the_leaving_atom": 110}], "other_changing_bonds": [{"atoms": "C5–H19", "length_ang": 1.255, "bond_order": 0.55}, {"atoms": "O7–H19", "length_ang": 1.483, "bond_order": 0.21}]}, {"point": "intermediate 1", "what": "an intermediate with the bond broken and nothing in its place", "molecules": "SiH₃O₃⁺ + CH₄ + 4 H₂O", "free_energy_at_25_C_kJ_per_mol": {"ωB97M-V": 134.0, "PBE0-D3(BJ)": 130.0, "r²SCAN-D4": 120.7, "LC-ωPBE-D3(BJ)": 141.1, "CCSD(T)": 139.7, "ωB97M-V in C-PCM": 125.0}, "energy_without_thermal_terms_by_ωB97M-V_kJ_per_mol": 90.8, "centre": "Si2", "centre's_charge": 1.99, "centre's_neighbours": [{"atoms": "Si2–C5", "group": "CH₄, which leaves", "length_ang": 3.04, "bond_order": 0.03, "charge": -0.66}, {"atoms": "Si2–O1", "group": "OH", "length_ang": 1.572, "bond_order": 0.96, "charge": -0.89, "hydrogen_bonds_accepted": 0, "angle_from_the_leaving_atom": 100}, {"atoms": "Si2–O3", "group": "OH", "length_ang": 1.566, "bond_order": 0.97, "charge": -0.91, "hydrogen_bonds_accepted": 0, "angle_from_the_leaving_atom": 92}, {"atoms": "Si2–O4", "group": "OH", "length_ang": 1.565, "bond_order": 0.98, "charge": -0.9, "hydrogen_bonds_accepted": 0, "angle_from_the_leaving_atom": 85}]}, {"point": "held point 1", "what": "No lower saddle was found for this part, in which Si2–O9 forms. In its place this is the structure relaxed with Si2–O9 held apart, from which DFT falls to the bonded side when it's let go.", "force_left_on_that_bond_eV_per_ang": 0.07, "free_energy_at_25_C_kJ_per_mol": {"ωB97M-V": 143.5, "PBE0-D3(BJ)": 144.4, "r²SCAN-D4": 132.8, "LC-ωPBE-D3(BJ)": 153.4, "CCSD(T)": 149.3, "ωB97M-V in C-PCM": 131.5}, "energy_without_thermal_terms_by_ωB97M-V_kJ_per_mol": 99.2, "centre": "Si2", "centre's_charge": 1.99, "centre's_neighbours": [{"atoms": "Si2–C5", "group": "CH₄, which leaves", "length_ang": 3.057, "bond_order": 0, "charge": -0.69}, {"atoms": "Si2–O1", "group": "OH", "length_ang": 1.57, "bond_order": 0.96, "charge": -0.9, "hydrogen_bonds_accepted": 0, "angle_from_the_leaving_atom": 87}, {"atoms": "Si2–O3", "group": "OH", "length_ang": 1.576, "bond_order": 0.94, "charge": -0.89, "hydrogen_bonds_accepted": 0, "angle_from_the_leaving_atom": 93}, {"atoms": "Si2–O4", "group": "OH", "length_ang": 1.565, "bond_order": 0.98, "charge": -0.89, "hydrogen_bonds_accepted": 0, "angle_from_the_leaving_atom": 93}, {"atoms": "Si2–O9", "group": "OH₂", "length_ang": 3.368, "bond_order": 0, "charge": -0.76, "hydrogen_bonds_accepted": 1, "angle_from_the_leaving_atom": 150}]}, {"point": "the products' complex", "molecules": "SiH₄O₄ + CH₄ + H₃O⁺ + 2 H₂O", "energy_without_thermal_terms_by_ωB97M-V_kJ_per_mol": -109.1, "centre": "Si2", "centre's_charge": 1.97, "centre's_neighbours": [{"atoms": "Si2–C5", "group": "CH₄, which leaves", "length_ang": 4.214, "bond_order": 0, "charge": -0.67}, {"atoms": "Si2–O1", "group": "OH", "length_ang": 1.62, "bond_order": 0.78, "charge": -0.93, "hydrogen_bonds_accepted": 0}, {"atoms": "Si2–O3", "group": "OH", "length_ang": 1.626, "bond_order": 0.78, "charge": -0.91, "hydrogen_bonds_accepted": 0}, {"atoms": "Si2–O4", "group": "OH", "length_ang": 1.652, "bond_order": 0.7, "charge": -0.88, "hydrogen_bonds_accepted": 1}, {"atoms": "Si2–O8", "group": "OH", "length_ang": 1.642, "bond_order": 0.72, "charge": -0.89, "hydrogen_bonds_accepted": 1}]}], "barrier": {"range_over_the_methods_kJ_per_mol": 26.3, "that_range_as_percent_of_ωB97M-V's_barrier": 15, "by_ωB97M-V_it_runs": "from the separate reactants to saddle 1", "its_parts_by_ωB97M-V_kJ_per_mol": {"energy_in_a_vacuum": 70.0, "the_continuum": 46.3, "zero_point_energy": 3.3, "thermal_enthalpy": -5.1, "minus_T_times_entropy": 62.6}}, "rates": [{"celsius": 25, "barrier_by_ωB97M-V_kJ_per_mol": 177.1, "log10_of_the_rate_per_second_with_1_mol_per_L_of_etchant": {"ωB97M-V": -18.2, "PBE0-D3(BJ)": -16.7, "r²SCAN-D4": -15.1, "LC-ωPBE-D3(BJ)": -18.7, "CCSD(T)": -19.7, "ωB97M-V in C-PCM": -17.6}, "log10_of_the_dilute_rate_constant_from_the_separate_reactants_by_ωB97M-V_L_per_mol_s": -18.2}, {"celsius": 80, "barrier_by_ωB97M-V_kJ_per_mol": 188.1, "log10_of_the_rate_per_second_with_1_mol_per_L_of_etchant": {"ωB97M-V": -15.0, "PBE0-D3(BJ)": -13.6, "r²SCAN-D4": -12.3, "LC-ωPBE-D3(BJ)": -15.4, "CCSD(T)": -16.2, "ωB97M-V in C-PCM": -14.4}}, {"celsius": 160, "barrier_by_ωB97M-V_kJ_per_mol": 204.0, "log10_of_the_rate_per_second_with_1_mol_per_L_of_etchant": {"ωB97M-V": -11.6, "PBE0-D3(BJ)": -10.6, "r²SCAN-D4": -9.5, "LC-ωPBE-D3(BJ)": -12.0, "CCSD(T)": -12.7, "ωB97M-V in C-PCM": -11.2}}], "another_path": {"mechanism": "direct: no adduct of the new group was found to lie on the path", "points": ["the reactants' complex", {"point": "saddle 2", "what": "Between the two ends of its descents, Si2–O7 forms, Si2–C5 breaks, H18 moves from O6 to O8 and H21 moves from O8 to C5.", "unstable_mode_per_cm": "519i", "that_mode_mostly_changes": ["O8–H21", "C5–H21"], "free_energy_at_25_C_kJ_per_mol": {"ωB97M-V": 188.0, "PBE0-D3(BJ)": 183.3, "r²SCAN-D4": 174.2, "LC-ωPBE-D3(BJ)": 188.7, "CCSD(T)": 195.8, "ωB97M-V in C-PCM": 193.7}, "energy_without_thermal_terms_by_ωB97M-V_kJ_per_mol": 144.0, "centre": "Si2", "centre's_charge": 1.94, "centre's_neighbours": [{"atoms": "Si2–C5", "group": "CH₄, which leaves", "length_ang": 1.983, "bond_order": 0.45, "charge": -0.92}, {"atoms": "Si2–O1", "group": "OH", "length_ang": 1.621, "bond_order": 0.8, "charge": -0.9, "hydrogen_bonds_accepted": 0, "angle_from_the_leaving_atom": 110}, {"atoms": "Si2–O3", "group": "OH", "length_ang": 1.617, "bond_order": 0.8, "charge": -0.89, "hydrogen_bonds_accepted": 0, "angle_from_the_leaving_atom": 103}, {"atoms": "Si2–O4", "group": "OH", "length_ang": 1.604, "bond_order": 0.82, "charge": -0.91, "hydrogen_bonds_accepted": 0, "angle_from_the_leaving_atom": 106}], "other_changing_bonds": [{"atoms": "C5–H21", "length_ang": 1.243, "bond_order": 0.55}, {"atoms": "O8–H21", "length_ang": 1.499, "bond_order": 0.2}]}, "the products' complex"], "barrier_at_25_C_kJ_per_mol": {"ωB97M-V": 188.0, "PBE0-D3(BJ)": 183.3, "r²SCAN-D4": 174.2, "LC-ωPBE-D3(BJ)": 188.7, "CCSD(T)": 195.8, "ωB97M-V in C-PCM": 193.7}}, "net_reaction": {"about": "That bond's reaction with the neutral reagent, between separate molecules in the continuum with no explicit water, each at 1 mol/L but for water, which is pure. Against eight measured equilibria, ωB97M-V's net reactions are 28 kJ/mol (109%) too favourable for the four in which HF replaces a borate's OH, and 6 (47%) off on average for the rest.", "smiles": "C[Si](O)(O)O + O >> C + O[Si](O)(O)O", "free_energy_at_25_C_kJ_per_mol": {"ωB97M-V": -99.2, "PBE0-D3(BJ)": -93.7, "r²SCAN-D4": -103.7, "LC-ωPBE-D3(BJ)": -94.5, "CCSD(T)": -100.1, "ωB97M-V in C-PCM": -107.6}, "energy_without_thermal_terms_by_ωB97M-V_kJ_per_mol": -90.0}, "other_saddles_or_held_points": {"about": "These are the structures' own B3LYP-D4 energies, with no thermal terms, above the reactants' complex. None is on the paths above.", "list": [{"between": ["intermediate 1", "an intermediate with the bond broken and nothing in its place"], "is_a_saddle": true, "energy_kJ_per_mol": 134.9, "changing_bonds_ang": ["O–H 1.17", "O–H 1.24"]}, {"between": ["the reactants' complex", "an intermediate with the bond broken and nothing in its place"], "is_a_saddle": true, "energy_kJ_per_mol": 171.1, "changing_bonds_ang": ["Si–C 1.98", "C–H 1.28", "O–H 1.43"]}]}, "starts_in_the_search": 8933, "series": ["Si–CH₃, with OH or F on the centre, in which what changes is the number of F groups on the centre", "Si–CH₃, with OH or OSiH₃ on the centre, in which what changes is the number of OSiH₃ groups on the centre", "Si–CH₃, with OH or CH₃ on the centre, in which what changes is the number of CH₃ groups on the centre", "Si(OH)₃ bound to an organic group, in which what changes is the group that leaves", "Si(OH)₃ bound to a bridging C, in which what changes is the group that leaves", "Si(OH)₃–CH₃ with each etchant"], "structures_ang": {"the separate cluster": ["C -1.303 -0.130 0.599", "Si 0.368 -0.042 -0.171", "O 1.531 -0.867 0.659", "O 0.465 -0.794 -1.636", "O 0.737 1.563 -0.290", "H -1.301 0.343 1.595", "H -1.620 -1.178 0.714", "H -2.048 0.391 -0.025", "H 1.711 -0.606 1.575", "H -0.128 -0.497 -2.342", "H 1.587 1.818 -0.679"], "the reactants' complex": ["O -1.405 0.408 -0.940", "Si -1.211 -0.908 0.038", "O -0.834 -0.302 1.527", "O 0.155 -1.664 -0.499", "C -2.681 -2.011 0.061", "O 0.638 1.867 -2.058", "O 2.233 1.682 -0.060", "O 2.728 -0.831 -0.006", "O 0.655 1.972 1.939", "H -2.203 0.953 -0.854", "H -0.792 -0.900 2.289", "H 0.118 -2.194 -1.310", "H -2.542 -2.828 0.788", "H -2.847 -2.457 -0.933", "H -3.585 -1.447 0.343", "H -0.124 1.324 -1.745", "H 1.639 1.779 -0.896", "H 0.965 1.423 -2.856", "H 2.488 0.686 -0.012", "H 1.617 1.855 0.746", "H 3.021 -1.153 0.861", "H 1.826 -1.210 -0.140", "H 0.088 2.757 1.877", "H 0.051 1.198 1.838"], "saddle 1": ["O -1.820 -0.148 -0.594", "Si -1.594 0.521 0.851", "O -3.003 0.674 1.639", "O -0.599 -0.199 1.885", "C -1.050 2.424 0.608", "O 0.236 -0.758 -2.154", "O 1.139 1.218 -0.483", "O 1.607 -2.759 -0.860", "O 1.849 -0.877 1.124", "H -1.078 -0.408 -1.211", "H -3.782 1.033 1.186", "H 0.322 -0.497 1.642", "H -1.960 2.680 0.043", "H -0.328 3.174 0.219", "H -1.110 2.677 1.677", "H 0.720 -1.549 -1.813", "H 0.924 0.655 -1.265", "H 0.114 -0.888 -3.106", "H -0.097 1.763 0.130", "H 1.604 0.598 0.129", "H 2.420 -3.096 -1.272", "H 1.092 -3.551 -0.635", "H 2.545 -1.056 1.775", "H 1.850 -1.631 0.486"], "intermediate 1": ["O 1.920 -1.493 1.603", "Si 0.693 -1.146 0.684", "O -0.581 -0.502 1.328", "O 0.808 -1.640 -0.797", "C 1.607 1.537 -0.413", "O 2.145 -0.915 4.071", "O -0.763 -1.201 -2.685", "O -1.819 1.276 -2.207", "O -2.652 0.301 0.203", "H 1.979 -1.246 2.601", "H -3.271 -0.425 0.020", "H -1.509 -1.822 -2.684", "H 1.989 0.963 0.450", "H 1.787 2.598 -0.191", "H 2.154 1.236 -1.316", "H 0.528 1.387 -0.562", "H 1.427 -1.286 4.610", "H 2.106 0.043 4.229", "H 0.117 -1.459 -1.572", "H -1.165 -0.302 -2.577", "H -2.478 1.631 -2.826", "H -1.148 1.973 -2.117", "H -2.417 0.681 -0.681", "H -1.458 -0.190 0.828"], "held point 1": ["O -0.143 0.916 0.509", "Si -0.134 -0.652 0.442", "O -0.025 -1.452 -0.911", "O -0.307 -1.507 1.741", "C 2.900 -0.463 0.764", "O -0.387 -0.620 4.105", "O 0.082 2.266 -1.613", "O -0.776 -0.028 -2.912", "O -2.931 0.042 -1.300", "H -0.027 1.508 -0.344", "H -3.386 0.886 -1.153", "H -0.336 -1.117 2.702", "H 3.978 -0.675 0.822", "H 2.598 0.117 1.647", "H 2.381 -1.435 0.744", "H 2.698 0.107 -0.154", "H 0.425 -0.144 4.347", "H -1.105 0.023 4.233", "H -0.116 1.588 -2.300", "H 0.995 2.551 -1.781", "H -1.705 0.025 -2.572", "H -0.218 -0.968 -1.792", "H -0.817 -0.358 -3.823", "H -3.644 -0.609 -1.401"], "the products' complex": ["O -0.710 -1.054 1.429", "Si 0.410 -1.823 0.547", "O 1.008 -3.080 1.389", "O -0.314 -2.255 -0.874", "C 0.696 2.244 1.611", "O 1.167 0.900 -2.023", "O -2.228 0.867 0.113", "O 1.682 -0.884 0.102", "O -1.180 -0.020 -2.098", "H -1.271 -0.354 1.019", "H 0.406 -3.685 1.848", "H 0.158 -2.839 -1.490", "H 1.430 1.500 1.951", "H -0.216 2.161 2.220", "H 1.119 3.254 1.716", "H 1.695 0.698 -2.813", "H -0.233 0.427 -2.155", "H -3.195 0.822 0.205", "H -0.985 -0.950 -1.785", "H -1.980 1.771 0.369", "H 1.516 0.316 -1.311", "H 2.237 -0.485 0.790", "H 0.450 2.055 0.557", "H -1.663 0.416 -1.317"], "saddle 2": ["O -0.241 0.691 1.837", "Si -1.001 -0.392 0.901", "O -2.563 -0.479 1.310", "O -0.889 -0.196 -0.687", "C -0.339 -2.222 1.285", "O 2.405 -0.201 -1.815", "O -2.201 3.058 -0.602", "O 1.929 -0.789 0.731", "O 0.449 1.844 -1.818", "H 0.730 0.718 1.774", "H -2.831 -0.612 2.233", "H -0.419 0.577 -1.092", "H -1.078 -2.653 0.590", "H 0.484 -2.963 1.182", "H -0.633 -2.288 2.342", "H 1.748 0.519 -1.940", "H 2.130 -0.902 -2.426", "H 2.152 -0.636 -0.235", "H -2.854 2.341 -0.597", "H -1.419 2.664 -1.022", "H 0.664 -1.558 0.966", "H 2.667 -1.290 1.115", "H 0.237 2.198 -2.697", "H 0.874 2.572 -1.336"]}, "run_times": ["search by a learned potential (OrbMol-v2) plus a model of solvation (24 atoms): 842 s on 32 vCPUs (AMD EPYC).", "convergence of saddles, with the descents to their ends, by B3LYP-D4 in C-PCM water, in PySCF, 7 runs (24 atoms): 173 to 1,209 s each on 8 vCPUs (AMD EPYC, Intel Xeon).", "relaxation of the lowest candidates by B3LYP-D4 in C-PCM water, in PySCF, 3 runs (24 atoms): 199 to 721 s each on 8 vCPUs (AMD EPYC).", "vibrations by B3LYP-D4 in C-PCM water, in PySCF, 6 runs (24 atoms): 383 to 596 s each on 16 vCPUs (AMD EPYC, Intel Xeon).", "search by a learned potential (OrbMol-v2) plus a model of solvation, 2 runs (11 to 13 atoms): 84 to 310 s each on 16 vCPUs (AMD EPYC).", "relaxation of the lowest candidates by B3LYP-D4 in C-PCM water, in PySCF, 5 runs (3 to 13 atoms): 17 to 107 s each on 4 vCPUs (AMD EPYC).", "vibrations by B3LYP-D4 in C-PCM water, in PySCF, 5 runs (3 to 13 atoms): 7 to 157 s each on 4 vCPUs (AMD EPYC, Intel Xeon).", "search by a learned potential (OrbMol-v2) plus a model of solvation, 3 runs (3 to 9 atoms): 10 to 208 s each on 4 vCPUs (AMD EPYC).", "def2-TZVPD single points in PySCF, in four functionals in SMD water, and in ωB97M-V also in C-PCM and a vacuum, 11 runs (3 to 24 atoms): 18 to 657 s each on 4 vCPUs (AMD EPYC, Intel Xeon)."]}